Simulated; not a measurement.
{"formula": "NaScMo2O8", "space_group": "P-3m1", "property": "orbital make-up of the electronic states", "method": {"name": "r²SCAN, with Löwdin's projections of the states", "program": "our DFT code", "known_error": "In our tests on 61 crystals, our DFT code and VASP agreed within 0.05 eV on a centre and 1 point on a share nine times in ten, but another choice of orbitals often changes a share by 10 to 60% of itself, and typically moves a centre by 0.1 eV, or by 0.3 for an early metal's d and 0.7 for a metal's p."}, "notes": ["Our DFT code projects the states on free atoms' orbitals, made orthogonal by Löwdin's method, and our own script averages over energy, so counts and shares are approximate.", "A shell's centre is the mean energy of the middle 80% of its filled states, over all its element's atoms, and its marks are the means around their 10% and 90% points. Its count includes its share of the bonds, so a formally empty shell has one too.", "What a shell has below the lowest energy that is counted, as in the 2s bands of N, O and F, is left out, so its count can be short.", "Energies are from the valence-band top, and states are counted down to −12 eV. A shell may have gaps between its marks, so its centre is a mean and needn't be a level. Weight in a distant band can pull a mark far out, and the centre too.", "The shares of the highest filled and the lowest empty state are means over any states that are degenerate with them. Those within 0.3 eV can differ, since a flatter band nearby can outweigh that state.", "The rest of the states lies in shells that aren't named, such as most elements' outer s, or in no orbital, as between the atoms. Most metals' empty p shells aren't projected on, so their neighbours' counts and shares take in part of that weight.", "The d shell of Sc is wide enough to take in part of the neighbours' states, so its weight in the filled states can be too high.", "The remaining notes are on the crystal's structure and ground state.", "In a wide-gap oxide of Ti, V, Nb, Ta, Mo or W, the gap in r²SCAN is typically 0 to 15% below the measured edge of absorption, by our tests."], "structure": {"cell": {"a": 5.774, "c": 6.439}, "sites": [["Na", "1a", 0, 0, 0], ["Sc", "1b", 0, 0, 0.5], ["Mo", "2d", "1/3", "2/3", 0.2136], ["O", "2d", "1/3", "2/3", 0.9475], ["O", "6i", 0.1637, 0.8363, 0.2993]], "relaxed_in": "r²SCAN", "starting_structure": "a calculated one from the Open Quantum Materials Database"}, "values": {"filled_shells": {"Sc 3d": {"electrons_per_atom": 1.1, "centre_eV": -2.62, "lower_mark_eV": -4.0, "upper_mark_eV": -1.0}, "Mo 4d": {"electrons_per_atom": 3.4, "centre_eV": -3.46, "lower_mark_eV": -4.1, "upper_mark_eV": -2.6}, "O 2p": {"electrons_per_atom": 4.8, "centre_eV": -1.75, "lower_mark_eV": -3.8, "upper_mark_eV": -0.3}}, "shares_within_0.3_eV_of_the_valence_band_top_percent": {"O 2p": 98, "the rest": 1}, "shares_within_0.3_eV_of_the_conduction_band_bottom_percent": {"Mo 4d": 48, "Sc 3d": 24, "O 2p": 23, "the rest": 5}, "shares_of_the_highest_filled_state_percent": {"O 2p": 99, "the rest": 1}, "shares_of_the_lowest_empty_state_percent": {"Mo 4d": 49, "Sc 3d": 30, "O 2p": 18, "the rest": 3}}, "ground_state": {"method": "r²SCAN", "program": "our DFT code", "energy_above_hull_meV_per_atom": 10, "magnetic_order": "none"}, "notes_on_the_results": {"notes": ["The remaining notes are on the crystal's structure and ground state.", "Another structure of this formula, one built by analogy with a form of NaInMo₂O₈, in space group P-1, lies 10 meV per atom below the crystal."]}, "run_times": {"this_property": ["Our DFT code, r²SCAN single point with density of states (12 atoms, 100 k-points, 1,089-point k-mesh for the density of states): 10 s on 16 vCPUs (Intel Xeon)."]}}